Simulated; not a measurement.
{"formula": "LaIrCd", "space_group": "Cmcm", "property": "optical response and colour of a metal", "method": {"name": "r²SCAN", "program": "dft", "known_error": "In our tests on 21 metals, its reflectance near 633 nm missed the measured one by 4 percentage points in the median, but by 19 to 28 in copper, TiN and AuAl₂, and in an earlier test by 38 in VN."}, "notes": ["The spectrum is that of independent particles, without local fields or spin–orbit coupling. The free electrons' damping isn't calculated, but taken as 0.1 eV. The transitions between bands are smeared by 0.1 eV, and their lifetimes, which would smooth peaks and dips, are left out.", "A reflectance is a flat surface's at normal incidence, and the colour is that of its mirror reflection in daylight. They and ε are means over polarisations. The film is free-standing and has that mean ε, and the sunlight is AM1.5G. The sphere is far smaller than the wavelength, and a value for a range is a mean over photon energy. The dip is the lowest clear local minimum from 390 to 750 nm, and its place is only rough.", "r²SCAN misplaces the f levels of La, so the transitions from or to them are unreliable.", "The lowest plasmon is taken as the first energy at which ε₁ rises through zero with an ε₂ under 2, or under 5 if that zero is sharp. The strongest peak of energy loss can lie far higher. Over 8 eV ε₁ often grazes zero, so the plasmon can be many eV wide, and another zero could have counted. Its energy hasn't been tested against measurement."], "caution": "The crystal's structure or ground state is in some doubt; see the notes after the results.", "values": {"unscreened_plasma_energy_of_free_electrons_eV": 3.84, "least_unscreened_plasma_energy_over_polarisations_eV": 2.36, "polarisation_of_plasmon_and_onset": "along c", "lowest_plasmon_eV": 11.48, "interband_onset_eV": null, "reflectance_percent": {"450 nm": 55, "550 nm": 52, "633 nm": 54, "650 nm": 54}, "permittivity_at_633_nm": {"ε1": 0.64, "ε2": 20}, "dip_in_reflectance": {"wavelength_nm": 560, "reflectance_percent": 52}, "interband_ε2": {"0.5 eV": 32, "0.75 eV": 38, "1 eV": 43, "1.25 eV": 32, "1.5 eV": 24, "2 eV": 20, "3 eV": 16, "5 eV": 6.3}, "colour_CIELAB": {"L*": 78, "a*": 1, "b*": -2, "C*": 2}, "sunlight_absorbed_by_an_opaque_piece_percent": 42, "daylight_through_a_10_nm_film_percent": 22, "width_of_hyperbolic_range_eV": 0.0, "absorption_of_a_small_sphere_in_water_um2_per_um3": {"400 to 700 nm": 13, "700 to 1350 nm": 4.7}, "mean_interband_ε2_from_800_to_2500_nm": 35}, "structure": {"cell": {"a": 4.035, "b": 17.666, "c": 4.056}, "sites": [["La", "4c", 0, 0.095, 0.25], ["Ir", "4c", 0, 0.4491, 0.25], ["Cd", "4c", 0, 0.2907, 0.25]], "relaxed_in": "r²SCAN", "starting_structure": "a calculated one from the Alexandria database"}, "ground_state": {"method": "r²SCAN", "program": "dft", "energy_above_hull_meV_per_atom": 21, "magnetic_order": "none"}, "notes_on_the_results": {"notes": ["The free electrons' plasma energy is 3.84 eV (3.8 along a, 2.4 along b and 4.9 along c). The plasmon is given for light polarised along c, where the crystal conducts best. That polarisation's ε₁ first rises through zero at 0.81 eV, but with an ε₂ of 43 that is too damped to count as a plasmon. The lowest zero that is sharp, or has little loss, is the plasmon at 11.48 eV.", "Up to 8 eV, the mean ε₂ of the transitions between bands has a local peak of 43 at 1.0 eV. For light polarised along c, the ε₂ of the transitions between bands is already over 1 at 0.3 eV, the lowest energy that is looked at, so no onset is given. A clear window, in which it stays under 1 just above the plasmon, is looked for only where the plasmon lies under 5 eV.", "At 633 nm, by axis, ε is −2.0 + 21i along a, 5.5 + 20i along b and −1.6 + 20i along c. Depending on the polarisation, it reflects 56% along a, 50% along b and 55% along c, a contrast of 6 points.", "The absorption of a small sphere of it in water has no strong, clear peak between 0.5 and 5 eV, but rises to 82 μm² per μm³ by 5 eV. The sphere's plasmon needs ε₁ near −3.5 and a small ε₂.", "From 0.95 eV to 2.21 eV, ε₁ is negative for one polarisation and positive for another, and that is the widest of several such stretches. But to count as hyperbolic it has to be larger in size than ε₂ in both, and no such range is 0.05 eV wide. Within that stretch it comes nearest at 1.15 eV, where ε is −10 + 35i along a, 12 + 39i along b and −9.4 + 45i along c.", "The remaining notes are on the crystal's structure and ground state.", "The crystal lies 21 meV per atom above another structure of this formula, one built by analogy with a form of CeIrGa, in space group Pnma."]}, "run_times": {"this_property": ["r²SCAN single point with independent-particle optics (6 atoms, 432 k-points, 125 bands, k·p interpolation between the k-points): 2.4 min on 4 vCPUs (Intel Xeon)."]}}